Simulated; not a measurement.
{"series": "Capture at the levels of Co_Ti in anatase TiO₂", "what_changes": "the charge", "about": "These values are gathered from the members' own records, and the series may have further members that aren't given here. A pair of members is compared in the methods that have both. The methods disagree on it if two put it in opposite orders, each by more than any stated margin, and it's otherwise too close to tell if one is within that margin. Signs are counted likewise. A percentage is null where the mean size is within the margin. Agreement between methods doesn't show that they're right.", "quantities": [{"quantity": "the level above the valence band, in eV", "methods_and_checks": ["DFT, in supercells of 120 to 224 sites, with the screened hybrid HSE06, r²SCAN with 1/ε∞ of exact exchange (DD-r²SCAN), the middle-range hybrid HISS and plain r²SCAN. Each has its own band edges and its own curves, along the line between the two charges' minima. A small v is a vacancy. HSE06's levels passed their lab check, missing 55 measured ones, mostly in Si, Ge and GaN, by 0.13 eV on average (10% of the gap), while HISS's and r²SCAN's failed it. HSE06's differences within a host missed by 0.14 eV, nearly their own mean size, its only three in oxides were about 0.4 eV too shallow, and no gate oxide or silicon nitride was checked."], "members": [{"member": "(+1/0)", "note": "Its own record has further notes. The search for starts, in HSE06 or r²SCAN, met a state well under its own lowest Co_Ti(+1), at this charge or another, in which the host had rearranged further or another defect had formed. That state wasn't taken as a start. The search for starts, in HSE06 or r²SCAN, met a state well under its own lowest Co_Ti(0), at this charge or another, in which the host had rearranged further or another defect had formed. That state wasn't taken as a start.", "HSE06": 0.86, "DD-r²SCAN": 1.06, "HISS": 1.39, "r²SCAN": 0.46}, {"member": "(-1/-2)", "HSE06": 2.32, "DD-r²SCAN": 2.52, "HISS": 2.66, "r²SCAN": 1.85}], "agreement": {"margin": 0.03, "all methods": {"on_each_member's_sign": {"disagree": 0}, "on_each_pair's_order": {"disagree": 0}}, "DD-r²SCAN against HSE06": {"on_each_member's_sign": {"disagree": 0}, "on_each_pair's_order": {"disagree": 0}, "mean_absolute_difference_as_percent_of_the_mean_size": 12.6, "mean_absolute_difference_in_changes_between_members_as_percent_of_their_mean_size": 0.0}, "HISS against HSE06": {"on_each_member's_sign": {"disagree": 0}, "on_each_pair's_order": {"disagree": 0}, "mean_difference": 0.435, "mean_absolute_difference_as_percent_of_the_mean_size": 27.4, "mean_absolute_difference_in_changes_between_members_as_percent_of_their_mean_size": 13.0}, "r²SCAN against HSE06": {"on_each_member's_sign": {"disagree": 0}, "on_each_pair's_order": {"disagree": 0}, "mean_difference": -0.435, "mean_absolute_difference_as_percent_of_the_mean_size": 27.4, "mean_absolute_difference_in_changes_between_members_as_percent_of_their_mean_size": 4.8}}}, {"quantity": "the mean of the two charges' relaxation energies, in eV", "methods_and_checks": ["DFT, in supercells of 120 to 224 sites, with the screened hybrid HSE06, r²SCAN with 1/ε∞ of exact exchange (DD-r²SCAN), the middle-range hybrid HISS and plain r²SCAN. Each has its own band edges and its own curves, along the line between the two charges' minima. A small v is a vacancy. These missed their lab check: 20 in HSE06, mostly in GaN, were too large by 0.17 eV on average (53% of their mean), as an offset and not a factor, though changes within a host were good to 28%."], "members": [{"member": "(+1/0)", "note": "Its own record has further notes. HSE06's rests on an extended curve.", "HSE06": 1.17, "DD-r²SCAN": 1.12, "HISS": 1.44, "r²SCAN": 0.7}, {"member": "(-1/-2)", "HSE06": 0.87, "DD-r²SCAN": 0.86, "r²SCAN": 0.65}]}, {"quantity": "the classical barrier to capturing an electron, in eV, where the level is in the gap and the curves give one under 2.5", "methods_and_checks": ["DFT, in supercells of 120 to 224 sites, with the screened hybrid HSE06, r²SCAN with 1/ε∞ of exact exchange (DD-r²SCAN), the middle-range hybrid HISS and plain r²SCAN. Each has its own band edges and its own curves, along the line between the two charges' minima. A small v is a vacancy. These missed their lab check: half of 16 in HSE06 were 0.12 to 2.3 eV where the measured activation energy is under 0.09, so a high one doesn't show that the real capture is slow."], "members": [{"member": "(+1/0)", "note": "Its own record has further notes. HSE06's, DD-r²SCAN's, HISS's and r²SCAN's rest on an extended curve."}, {"member": "(-1/-2)", "note": "DD-r²SCAN's and r²SCAN's rest on an extended curve.", "HSE06": 0.08, "r²SCAN": 0.0}]}, {"quantity": "the classical barrier to capturing a hole, in eV, where the level is in the gap and the curves give one under 2.5", "methods_and_checks": ["DFT, in supercells of 120 to 224 sites, with the screened hybrid HSE06, r²SCAN with 1/ε∞ of exact exchange (DD-r²SCAN), the middle-range hybrid HISS and plain r²SCAN. Each has its own band edges and its own curves, along the line between the two charges' minima. A small v is a vacancy. These missed their lab check: half of 16 in HSE06 were 0.12 to 2.3 eV where the measured activation energy is under 0.09, so a high one doesn't show that the real capture is slow."], "members": [{"member": "(+1/0)", "note": "Its own record has further notes. HSE06's and DD-r²SCAN's rest on an extended curve.", "HSE06": 0.03, "DD-r²SCAN": 0.01, "HISS": 0.0, "r²SCAN": 0.01}, {"member": "(-1/-2)", "note": "HSE06's, DD-r²SCAN's and r²SCAN's rest on an extended curve."}]}]}